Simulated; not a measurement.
{"formula": "BaCaMgAsP", "space_group": "Cmc2_1", "property": "electric field gradients and quadrupole couplings", "method": {"name": "r²SCAN+rVV10", "program": "dft", "known_error": "In our tests on 74 crystals, 83 quadrupole couplings of various elements lay typically 10% from the measured ones, and within 25% four times in five, though small ones can be far off."}, "notes": ["The gradients are for atoms at rest. Vzz is the tensor's principal value of largest size. A coupling is the size of eQVzz/h, for the isotope's tabulated quadrupole moment Q (Stone, IAEA, INDC(NDS)-0833, 2021)."], "caution": "Some of these results are doubtful; see the notes after them.", "structure": {"cell": {"a": 4.394, "b": 17.381, "c": 7.118}, "sites": [["Ba", "4a", 0, 0.2018, 0], ["Ca", "4a", 0, 0.0287, 0.309], ["Mg", "4a", 0, 0.4066, 0.1412], ["As", "4a", 0, 0.4443, 0.5171], ["P", "4a", 0, 0.1613, 0.5511]], "relaxed_in": "r²SCAN+rVV10", "starting_structure": "a calculated one from the Open Quantum Materials Database"}, "values": {"sites": {"Ba": {"Vzz_1e21_V_per_m2": 8.09, "asymmetry": 0.82, "isotope": "137Ba", "quadrupole_coupling_size_MHz": 46.2, "highest_NQR_line_MHz": 25.5}, "Ca": {"Vzz_1e21_V_per_m2": 1.63, "asymmetry": 0.06, "isotope": "43Ca", "quadrupole_coupling_size_MHz": 1.61, "highest_NQR_line_MHz": 0.344}, "Mg": {"Vzz_1e21_V_per_m2": -1.06, "asymmetry": 0.87, "isotope": "25Mg", "quadrupole_coupling_size_MHz": 5.09, "highest_NQR_line_MHz": 1.37}, "As": {"Vzz_1e21_V_per_m2": 4.78, "asymmetry": 0.69, "Vzz_axis": "at 22° to its shortest bond (to Mg)", "isotope": "75As", "quadrupole_coupling_size_MHz": 36.0, "highest_NQR_line_MHz": 19.4}, "P": {"Vzz_1e21_V_per_m2": -1.97, "asymmetry": 0.45}}}, "ground_state": {"method": "r²SCAN+rVV10", "program": "dft", "energy_above_hull_meV_per_atom": 4, "magnetic_order": "none"}, "notes_on_the_results": {"notes": ["By Löwdin's projections, As's p orbital along the axis of Vzz holds 1.47 electrons, and the two across it 1.48 each on average. These counts move charge from anions to cations, so they compare only between sites with like neighbours, and to about 0.03 electron. In our tests an imbalance of under 0.2 electron followed the gradient poorly.", "Where the asymmetry is near 1, Vzz's sign and axis say little.", "The remaining notes are on the crystal's structure and ground state.", "At its size, the gap in r²SCAN+rVV10 is typically 20 to 40% too narrow, by our tests, and can be under half the real one."]}, "run_times": {"this_property": ["r²SCAN+rVV10 single point with electric field gradients (10 atoms, 162 k-points): 42 s on 4 vCPUs (AMD EPYC).", "r²SCAN+rVV10 single point (10 atoms, 162 k-points): 29 s on 4 vCPUs (AMD EPYC).", "Together these used 4.7 vCPU-minutes."]}}